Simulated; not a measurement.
{"formula": "HgVS2", "space_group": "Pmc2_1", "property": "magnetic ground state among collinear orders", "method": {"name": "r²SCAN", "program": "dft", "known_error": "On metals of V to Ni other than oxides and halides in our tests, it told rightly whether a magnet has a net moment or is an antiferromagnet in 82 of 96, made strong magnets' net moments 14% too large on average, and gave moments to 13 of 22 that have no magnetic order. Its competing phases and elements may have used any of our builds. Put on one zero, their energies agreed within 0.13 meV per atom in nine of ten, but about one magnetic run in fifty ended in another state."}, "notes": ["The moments are spins alone, and a site's is that within a sphere whose radius is about 0.4 of its atom's shortest bond.", "The values with spin–orbit coupling rest on a further run, with no atom moved and the spins started along c. All the others leave it out.", "Plain r²SCAN's moments in the antiferromagnetic metals that we tested were about right where the measured ones are large, but 1 to 2 μB too high where those are about 2 μB or less. Plain r²SCAN also gives moments, small or large, to many metals that have no magnetic order.", "Without a U, r²SCAN can turn an insulating sulfide or selenide with moments into a metal, as r²SCAN did GaV₄S₈ in our tests, though most such metals had no gap in HSE06 either."], "caution": "Some of these results are doubtful; see the notes after them.", "structure": {"cell": {"a": 9.173, "b": 3.2, "c": 5.57}, "sites": [["Hg", "2a", 0, 0.0135, 0], ["V", "2b", 0.5, 0.2484, 0.3128], ["S", "4c", 0.3408, 0.2523, 0.9784]], "relaxed_in": "r²SCAN", "starting_structure": "a calculated one from the Alexandria database"}, "values": {"magnetic_order": "antiferromagnetic", "kind_of_order_is_decided_in_this_method": true, "net_moment_μB_per_formula_unit": 0.0, "site_moments_μB": {"V": [0.91, -0.91, 0.76, -0.76], "S": [0.06, -0.06, 0.02, -0.02]}, "with_spin_orbit": {"sizes_of_spin_moments_μB": {"V": {"from": 0.74, "to": 0.91}}}, "without_it_on_the_same_k_points": {"sizes_of_spin_moments_μB": {"V": {"from": 0.74, "to": 0.91}}}, "list_of_orders": [{"order": "the ground state's order (spins opposed in 1/3 of the V–V pairs at 3.19 Å, half at 5.52 Å, 3/4 at 5.54 Å and all at 9.26 Å)", "energy_meV_per_magnetic_atom": -14.3}, {"order": "spins opposed in 1/3 of the V–V pairs at 3.19 Å, half at 5.52 Å, 3/4 at 5.54 Å and half at 9.26 Å", "energy_meV_per_magnetic_atom": -14.1}, {"order": "spins opposed in 1/3 of the V–V pairs at 3.19 Å, half at 5.52 Å, 3/4 at 5.54 Å and none at 9.26 Å", "energy_meV_per_magnetic_atom": -13.9}, {"order": "spins opposed in none of the V–V pairs at 3.19 Å, none at 5.52 Å, none at 5.54 Å and all at 9.26 Å", "energy_meV_per_magnetic_atom": -1.6}, {"order": "parallel spins", "energy_meV_per_magnetic_atom": 0}]}, "ground_state": {"method": "r²SCAN", "program": "dft", "energy_above_hull_meV_per_atom": 36}, "notes_on_the_results": {"notes": ["By their coarse meshes of k-points, the list's energies can be several meV off.", "Spins are opposed in 1/3 of the V–V pairs at 3.21 Å. The spins form (101) layers 2.4 Å apart, two up and two down.", "This is the lowest state found from 15 collinear starts. The list's distances and energies, per V, are from rougher runs with fewer k-points, on the structure relaxed from parallel spins. With the two compared states relaxed and with the full k-points, this state lies 22 meV per V below parallel spins. The list leaves out further states, from +1.3 up.", "In its magnetic order, a distortion shifts atoms by up to 0.01 Å, which is averaged out in the structure that is given."]}}